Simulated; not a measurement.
{"formula": "SiAs4Se8", "space_group": "F-43m", "property": "point defect", "of": {"defect": "Si vacancy"}, "method": {"name": "HSE06 supercell at one k-point, with the atoms held where r²SCAN+rVV10 left them after a search in PBEsol, and corrected for its size", "program": "VASP 6.6.1, with our DFT code for the band gap and the permittivities, our DFT code for the step to the valence-band top, and pydefect 0.10.1 for the correction", "known_error": "This sort of defect wasn't checked systematically, but donors' levels deeper than 0.1 eV were 0.3 eV from measured ones on average, and anion vacancies' 0.5 eV. Any check of this hybrid's levels against measurement, here or in the notes, used r²SCAN's step from the supercell's highest filled level to the valence-band top. None was repeated with the hybrid's own step, which is used here. That step is calculated in our DFT code, and is taken to be the same in VASP."}, "notes": ["Charges from +2 to −4 were calculated, in a supercell of 52 atoms whose images lie 10.9 Å apart. There, at one mean-value k-point, away from Γ, VASP relaxed 45 defect structures with PBEsol, and then, with r²SCAN+rVV10, the best at each charge that the defect held. A relaxation stops, often at its first step in the second functional, once it is predicted to gain under 4 meV more in the first or 8 meV in the second, and that gain is counted. One that runs out of steps may have up to 50 meV left. The size correction (after Kumagai and Oba) uses a static permittivity of 28."], "caution": "Some of these results are doubtful; see the notes after them.", "structure": {"cell": {"a": 10.911}, "sites": [["Si", "4a", 0, 0, 0], ["As", "16e", 0.3853, 0.3853, 0.3853], ["Se", "16e", 0.1207, 0.1207, 0.1207], ["Se", "16e", 0.6193, 0.6193, 0.6193]], "relaxed_in": "r²SCAN+rVV10", "starting_structure": "a calculated one from the Open Quantum Materials Database"}, "values": {"host_band_gap_eV": 1.03, "stable_charges": [2, 0, -4], "further_charges_may_be_stable": true, "transition_levels": [{"charges": "+2/0", "above_valence_band_eV": 0.04, "below_conduction_band_eV": 0.99}, {"charges": "0/-4", "above_valence_band_eV": 0.52, "below_conduction_band_eV": 0.51}]}, "ground_state": {"method": "r²SCAN+rVV10", "program": "our DFT code", "energy_above_hull_meV_per_atom": 49, "magnetic_order": "none"}, "notes_on_the_results": {"notes": ["VASP then ran HSE06 on seven of the defect's structures and on the perfect cell, with the atoms held. Those are the states that were stable in r²SCAN or might become so, and the hybrid hasn't tested any other charge. The valence-band top is the perfect cell's highest level, moved by HSE06's own step from its k-point to the true top, and the gap of 1.0 eV is HSE06's by our DFT code. The step from the perfect cell's highest filled level to the valence-band top is 0.39 eV, by two HSE06 runs in our DFT code on r²SCAN+rVV10's structures: the perfect supercell at its one k-point, and the crystal's own cell on a k-mesh. Having only one k-point shifts that level, usually downwards through the exact exchange, and counting the step from it cancels that error.", "A hybrid can put a charge's structures and spins in another order than r²SCAN+rVV10 does, and tends to favour bonds between anions. So any other one that r²SCAN+rVV10 had relaxed was to be repeated too, if by r²SCAN+rVV10's differences of energy it would come within 0.2 eV of being stable in HSE06, or within 0.8 eV where it has more such bonds than r²SCAN+rVV10's choice. That added three runs, at a charge of +1 and 0, but none of them changes the stable states.", "As the Fermi level rises through the gap, the defect's charge goes from +2 to 0, then −4. (+2/0) lies 0.04 eV above the valence-band top and 0.99 eV below the conduction-band bottom. It takes more than one electron at once, but there the charge +1 lies 0.10 eV higher, so near that a negative U isn't shown. (0/−4) lies 0.52 eV above the valence-band top and 0.51 eV below the conduction-band bottom. It takes more than one electron at once (negative U), and there the charge −1 lies 0.55 eV higher by a hydrogen-like estimate, −2 lies 0.07 eV higher and −3 lies 0.33 eV higher.", "Counting from the valence-band top, the study from r²SCAN+rVV10's energies, in the same gap, has (0/−4) at 0.40 eV.", "At a charge of −4, its 4 nearest Se (at first 2.28 Å away) move about 0.1 Å outwards. At a charge of 0, one Se atom nearby moves 2.1 Å, and then has 2 Se at 2.35 Å. At a charge of +2, one Se atom nearby moves 2.0 Å, into the empty site, and then has 3 Se at 2.38 Å.", "At a charge of −2 or above, the vacancy's holes can bond the anions around it in many ways. So further starting structures brought those anions together, or moved one towards the empty site. The most promising new structures, if any, were also relaxed in r²SCAN+rVV10, and count where it finds them clearly lower. A still lower one isn't ruled out. That near the valence-band top, and at so high a charge, (+2/0) may not lie in the gap at all, given the error of the correction for the cell's size.", "At a charge of +2 it has in effect become Se on Si's site beside a vacancy of Se. No barrier to that change was calculated, so a plain vacancy may persist, with other levels. Only the nearest neighbours are listed, so longer bonds may be left out.", "The remaining notes are on the crystal's structure and ground state.", "At its size, the gap in r²SCAN+rVV10 is typically 20 to 40% too narrow, by our tests, and can be under half the real one."]}, "run_times": {"this_property": ["Our DFT code, r²SCAN single point, 2 runs (13 atoms): 17 s (5×5×5 k-mesh) and 18 s (3×3×3 k-mesh) on 4 vCPUs (Intel Xeon Platinum 8259CL).", "Our DFT code, r²SCAN single point with band energies, 2 runs (13 atoms, 4×4×4 k-mesh): 17 s (bands at 21 k-points) and 30 s (bands at 34 k-points) on 4 vCPUs.", "Our DFT code, HSE06 single point (13 atoms, 4×4×4 k-mesh): 64 s on 16 vCPUs (AMD EPYC).", "Our DFT code, r²SCAN single point with band energies (13 atoms, 4×4×4 k-mesh, bands at 4 k-points): 14 s on 4 vCPUs (AMD EPYC).", "Our DFT code, r²SCAN DFPT Γ-point phonons, permittivity and Born charges with their ground state (13 atoms, 4×4×4 k-mesh, 6×6×6 k-mesh for the density and further k-points of its own for the field's response): 80 s on 16 vCPUs (AMD EPYC).", "pydefect, finite-size charge corrections, 53 runs: 2 to 4 s each on 4 vCPUs, summing to 2.3 min.", "Our DFT code, HSE06 single point of the perfect supercell for the step to the valence-band top (52 atoms, 1 k-point): 60 s on 16 vCPUs (Intel Xeon).", "Our DFT code, HSE06 single point with band edges for the step to the valence-band top (13 atoms, 80 k-points): 2.1 min on 16 vCPUs (Intel Xeon).", "Its runs, timed or not, include those on the perfect crystal, and the semilocal search for the defect's structures."]}}